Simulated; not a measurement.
{"formula": "Mg2InGa8", "space_group": "P4/mmm", "property": "electric field gradients and quadrupole couplings", "method": {"name": "r²SCAN", "program": "dft", "known_error": "In our tests on 74 crystals, 83 quadrupole couplings of various elements lay typically 10% from the measured ones, and within 25% four times in five, though small ones can be far off."}, "notes": ["The gradients are for atoms at rest. Vzz is the tensor's principal value of largest size. A coupling is the size of eQVzz/h, for the isotope's tabulated quadrupole moment Q (Stone, IAEA, INDC(NDS)-0833, 2021). A site's number counts its element's sites in the structure's order.", "Spin–orbit coupling is left out, which can move the gradients at and beside In. In our tests it moved some heavy elements' by next to nothing, and Bi's in Bi₂Se₃ by over half."], "caution": "Some of these results are doubtful; see the notes after them.", "structure": {"cell": {"a": 4.078, "c": 12.697}, "sites": [["Mg", "2g", 0, 0, 0.3369], ["In", "1a", 0, 0, 0], ["Ga", "2e", 0, 0.5, 0.5], ["Ga", "2h", 0.5, 0.5, 0.327], ["Ga", "4i", 0, 0.5, 0.1684]], "relaxed_in": "r²SCAN", "starting_structure": "a calculated one from the Alexandria database"}, "values": {"sites": {"Mg": {"Vzz_1e21_V_per_m2": 0.02}, "In": {"Vzz_1e21_V_per_m2": -4.64, "asymmetry": 0.0, "isotope": "115In", "quadrupole_coupling_size_MHz": 86.5, "highest_NQR_line_MHz": 14.4}, "Ga1": {"Vzz_1e21_V_per_m2": 2.52, "asymmetry": 0.95, "Vzz_axis": "at right angles to c", "isotope": "69Ga", "quadrupole_coupling_size_MHz": 10.4, "highest_NQR_line_MHz": 5.94}, "Ga2": {"Vzz_1e21_V_per_m2": 3.32, "asymmetry": 0.0, "Vzz_axis": "along c", "isotope": "69Ga", "quadrupole_coupling_size_MHz": 13.7, "highest_NQR_line_MHz": 6.87}, "Ga3": {"Vzz_1e21_V_per_m2": 1.77, "asymmetry": 0.62, "Vzz_axis": "at right angles to c", "isotope": "69Ga", "quadrupole_coupling_size_MHz": 7.31, "highest_NQR_line_MHz": 3.88}}}, "ground_state": {"method": "r²SCAN", "program": "dft", "energy_above_hull_meV_per_atom": 92, "magnetic_order": "none"}, "notes_on_the_results": {"notes": ["At Ga1, a coarser mesh of k-points changes the gradient by 6%.", "At Ga3, a coarser mesh of k-points changes the gradient by 11%.", "By Löwdin's projections, Ga1's p orbital along the axis of Vzz holds 0.62 electrons, and the two across it 0.79 each on average; Ga2's p orbital along the axis of Vzz holds 0.63 electrons, and the two across it 0.81 each on average; Ga3's p orbital along the axis of Vzz holds 0.60 electrons, and the two across it 0.71 each on average. These counts move charge from anions to cations, so they compare only between sites with like neighbours, and to about 0.03 electron. In our tests an imbalance of under 0.2 electron followed the gradient poorly.", "At Mg and In, a coarser mesh of k-points may change the gradient by up to a quarter, or by 0.04 × 10²¹ V/m² where it is small.", "At Mg the asymmetry comes out as 0.00, and 25Mg's coupling and highest NQR line as 0.094 and 0.028 MHz. Only Vzz is given as a value, and it shows only that the gradient is near zero, since in a metal so small a one may be mostly the k-mesh's noise.", "Where the asymmetry is near 1, Vzz's sign and axis say little."]}, "run_times": {"this_property": ["r²SCAN single point with electric field gradients (11 atoms, 864 k-points): 11 s on 16 vCPUs (AMD EPYC).", "r²SCAN single point with electric field gradients (11 atoms, 432 k-points): 17 s on 4 vCPUs (AMD EPYC).", "r²SCAN single point (11 atoms, 432 k-points): 24 s on 4 vCPUs (AMD EPYC).", "Together these used 5.7 vCPU-minutes."]}}